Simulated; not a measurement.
{"formula": "Ba6IrTe2I3", "space_group": "C2/m", "property": "electric field gradients and quadrupole couplings", "method": {"name": "r²SCAN+rVV10", "program": "our DFT code", "known_error": "In our tests on 74 crystals, none a known magnet or with a U, 83 quadrupole couplings lay typically 10% from the measured ones, but small ones can be far off, and in four salts with nearly degenerate d orbitals Fe's Mössbauer splittings were mostly 1.6 to 3 times too large."}, "notes": ["The gradients are for atoms at rest. Vzz is the tensor's principal value of largest size. A coupling is the size of eQVzz/h, for the isotope's tabulated quadrupole moment Q (Stone, IAEA, INDC(NDS)-0833, 2021). A site's number counts its element's sites in the structure's order. The gradients are calculated with harder PAW data than usual, which can change the gradients at elements other than Ir by about a tenth.", "Spin–orbit coupling is left out, which can move the gradients at and beside Ir, Te and I. In our tests it moved some heavy elements' by next to nothing, and Bi's in Bi₂Se₃ by over half.", "The gradient at Ir is less sure than the known error says. In our repeats of gradients over 0.3 × 10²¹ V/m² that passed our other checks, our DFT code's and VASP's sizes differed by over a quarter at 17 of 48 sites of Ni and 12 of 44 of Ir, against 4% of all others.", "At Ba1, Ba2, Te, I1 and I2, a coarser mesh of k-points may change the gradient by up to a quarter, or by 0.04 × 10²¹ V/m² where it is small.", "The gradients are those of the magnetic state, whose order, uneven filling of the orbitals or slight distortion can give a site a gradient or an asymmetry that the structure's symmetry forbids. Where it makes a site's atoms differ, the largest is given. An NQR line leaves out the hyperfine field of that order, which would split it.", "The remaining notes are on the crystal's structure and ground state.", "r²SCAN+rVV10 can give a metal moments that are too large, or that the real one lacks, and can choose the wrong order."], "caution": "Some of these results are doubtful; see the notes after them.", "structure": {"cell": {"a": 8.545, "b": 14.608, "c": 8.591, "beta": 109.34}, "sites": [["Ba", "4i", 0.2308, 0, 0.7759], ["Ba", "8j", 0.2174, 0.1469, 0.2097], ["Ir", "2a", 0, 0, 0], ["Te", "4g", 0, 0.3335, 0], ["I", "2d", 0, 0.5, 0.5], ["I", "4h", 0, 0.1815, 0.5]], "relaxed_in": "r²SCAN+rVV10", "starting_structure": "a calculated one from the Alexandria database"}, "values": {"sites": {"Ba1": {"Vzz_1e21_V_per_m2": -3.65, "asymmetry": 0.17, "isotope": "137Ba", "quadrupole_coupling_size_MHz": 20.8, "highest_NQR_line_MHz": 10.5}, "Ba2": {"Vzz_1e21_V_per_m2": 3.97, "asymmetry": 0.4, "isotope": "137Ba", "quadrupole_coupling_size_MHz": 22.7, "highest_NQR_line_MHz": 11.6}, "Te": {"Vzz_1e21_V_per_m2": 1.88, "asymmetry": 0.31}, "I1": {"Vzz_1e21_V_per_m2": 3.51, "asymmetry": 0.43, "isotope": "127I", "quadrupole_coupling_size_MHz": 58.5, "highest_NQR_line_MHz": 17.0}, "I2": {"Vzz_1e21_V_per_m2": 1.26, "asymmetry": 0.83, "isotope": "127I", "quadrupole_coupling_size_MHz": 21.0, "highest_NQR_line_MHz": 5.71}}}, "ground_state": {"method": "r²SCAN+rVV10", "program": "our DFT code", "energy_above_hull_meV_per_atom": 4, "magnetic_order": "ferromagnetic", "kind_of_order_is_decided_in_this_method": false}, "notes_on_the_results": {"notes": ["By Löwdin's projections, Ir's d orbitals hold 8.26 electrons, and dxy + dx²−y² − (dxz + dyz)/2 − dz² is −0.01, with z along the axis of Vzz. These counts move charge from anions to cations, so they compare only between sites with like neighbours, and to about 0.03 electron. A positive imbalance makes Vzz more positive, but uneven p orbitals, which aren't counted, often outweigh it.", "Where the asymmetry is near 1, Vzz's sign and axis say little.", "The remaining notes are on the crystal's structure and ground state.", "The magnetic order is undecided, since a rougher run with opposed spins, which are slight within the atomic spheres, ended near or below parallel spins and wasn't followed up.", "Spin–orbit coupling takes the ground state's density of states at the Fermi level from 0.51 to 0.37 per eV per atom."]}, "run_times": {"this_property": ["Our DFT code, r²SCAN+rVV10 single point with electric field gradients, 2 runs (12 atoms, spin-polarised, 800 eV cutoff): 5.5 min (192 k-points) and 20 min (448 k-points) on 16 vCPUs (Intel Xeon).", "Our DFT code, r²SCAN+rVV10 single point (12 atoms, 192 k-points, spin-polarised): 6.0 min on 16 vCPUs (Intel Xeon).", "Together these used 8.4 vCPU-hours."]}}